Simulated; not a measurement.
{"formula": "CaMnGe2O6", "space_group": "C2/c", "property": "refractive index and optical absorption", "method": {"name": "r²SCAN+U by independent particles, moved to HSE06's gap, without excitons, local fields, phonons or spin–orbit coupling", "program": "dft", "known_error": "We have no test on magnets, and in our tests on 54 other crystals with direct gaps over 1.2 eV, it missed the refractive index measured below the gap by 3% on average."}, "notes": ["In a magnet one shift for all transitions is crude, and those within an ion's own shell, which colour many such crystals, are missing.", "The onsets share the error of HSE06's gap. In our tests on eight chalcogenides of divalent manganese, HSE06 missed the measured gap by 0.3 eV on average, and was about 1 eV too narrow in the one oxide.", "The remaining notes are on the crystal's structure and ground state.", "In our tests on oxides of divalent Mn or Ni, the gap in r²SCAN with a U was mostly too narrow, by up to 1.8 eV.", "r²SCAN+U can choose the wrong magnetic order, or give one to a crystal that really has none."], "values": {"refractive_index_at_long_wavelengths": 1.82, "electronic_permittivity": 3.31, "refractive_index_at_589_nm": 1.85, "refractive_index_at_589_nm_by_polarisation": {"at 21° from c": 1.82, "along b": 1.85, "at 35° from a": 1.88}, "birefringence_at_long_wavelengths": 0.056, "birefringence_at_589_nm": 0.06, "abbe_number": 35, "onset_of_direct_absorption_at_1_per_μm_eV": 3.8, "onset_above_band_gap_eV": 0.89, "onset_of_direct_absorption_at_10_per_μm_eV": 5.5, "direct_absorption_at_589_nm_per_μm": 0, "efficiency_of_an_ideal_solar_cell_0.5_μm_thick_by_direct_absorption_percent": 0.7}, "structure": {"cell": {"a": 10.294, "b": 9.107, "c": 5.465, "beta": 104.16}, "sites": [["Ca", "4e", 0, 0.1938, 0.25], ["Mn", "4e", 0, 0.5909, 0.25], ["Ge", "8f", 0.2139, 0.098, 0.7667], ["O", "8f", 0.1133, 0.4033, 0.1426], ["O", "8f", 0.1338, 0.2569, 0.6477], ["O", "8f", 0.1432, 0.0324, 0.0171]], "relaxed_in": "r²SCAN+U (U = 1.7 eV on Mn)", "starting_structure": "a calculated one from the Materials Project"}, "ground_state": {"method": "r²SCAN+U", "program": "dft", "energy_above_hull_meV_per_atom": 0, "magnetic_order": "antiferromagnetic"}, "notes_on_the_results": {"notes": ["Every transition is moved up by 0.97 eV, which makes the least direct gap 3.19 eV, as in HSE06. The band gap in HSE06 is 2.92 eV, and without phonons nothing is absorbed between the two.", "The transition across r²SCAN+U's least direct gap, at Γ, is forbidden or nearly so: its Kane energy 2|p|²/m is under 0.01 eV. The first transition at that point whose mean Kane energy is 1 eV or more lies 1.85 eV higher.", "Direct absorption that is under 1 per μm, but can still matter in a thick piece, begins at the least direct gap of 3.19 eV.", "Some polarisation reaches 1 per μm at 3.73 eV, and at 3.84 eV all of them do, a spread of 0.10 eV. The first polarisation lies at 13° from c and the last nearly perpendicular to the bc plane, 86° apart.", "Sunlight (AM1.5G) offers 2.4 mA/cm² above the band gap of 2.92 eV, of which a film 500 nm thick on a mirror, with no reflection at its front, absorbs 0.3 by direct transitions. With only the radiative loss of a perfect absorber with that gap, a film's efficiency would be 0.7%.", "The remaining notes are on the crystal's structure and ground state.", "The crystal's relaxation began in space group P2_1/c with 40 atoms in the primitive cell, and ended within 0.03 Å of the higher symmetry of space group C2/c."]}, "run_times": {"this_property": ["HSE06 single point with band energies (20 atoms, 36 k-points, bands at 4 k-points, spin-polarised): 2.0 min on 16 vCPUs (Intel Xeon).", "r²SCAN+U single point with independent-particle optics (20 atoms, 144 k-points, 165 bands, k·p interpolation between the k-points, spin-polarised): 57 s on 16 vCPUs (AMD EPYC).", "r²SCAN+U single point with independent-particle optics (20 atoms, 144 k-points, 1 k-point for the optics, 48 empty bands, spin-polarised): 63 s on 16 vCPUs (Intel Xeon).", "Together these used 64 vCPU-minutes."]}}